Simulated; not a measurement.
{"formula": "NaGdGeO4", "space_group": "Pnma", "property": "electric field gradients and quadrupole couplings", "method": {"name": "r²SCAN", "program": "dft", "known_error": "In our tests on 74 crystals, none a known magnet or with a U, 83 quadrupole couplings lay typically 10% from the measured ones, but small ones can be far off, and in four salts with nearly degenerate d orbitals Fe's Mössbauer splittings were mostly 1.6 to 3 times too large."}, "notes": ["The gradients are for atoms at rest. Vzz is the tensor's principal value of largest size. A coupling is the size of eQVzz/h, for the isotope's tabulated quadrupole moment Q (Stone, IAEA, INDC(NDS)-0833, 2021). A site's number counts its element's sites in the structure's order.", "Spin–orbit coupling is left out, which can move the gradients at and beside Gd. In our tests it moved some heavy elements' by next to nothing, and Bi's in Bi₂Se₃ by over half.", "The gradient at Gd is less sure than the known error says: in our tests on three metals, Gd's was 0.4 to 1.6 times the measured one.", "The gradients are those of the magnetic state, whose order, uneven filling of the orbitals or slight distortion can give a site a gradient or an asymmetry that the structure's symmetry forbids. Where it makes a site's atoms differ, the largest is given. An NQR line leaves out the hyperfine field of that order, which would split it.", "The remaining notes are on the crystal's structure and ground state.", "The gap in r²SCAN is typically 20 to 30% too narrow, by our tests.", "r²SCAN can choose the wrong magnetic order, or give one to a crystal that really has none."], "caution": "Some of these results are doubtful; see the notes after them.", "values": {"sites": {"Na": {"Vzz_1e21_V_per_m2": 1.18, "asymmetry": 0.27, "Vzz_axis": "at 82° to its shortest bond (to O)", "isotope": "23Na", "quadrupole_coupling_size_MHz": 2.96, "highest_NQR_line_MHz": 1.5}, "Gd": {"Vzz_1e21_V_per_m2": 16.1, "asymmetry": 0.41, "isotope": "155Gd", "quadrupole_coupling_size_MHz": 496, "highest_NQR_line_MHz": 255}, "Ge": {"Vzz_1e21_V_per_m2": -6.08, "asymmetry": 0.98, "isotope": "73Ge", "quadrupole_coupling_size_MHz": 28.8, "highest_NQR_line_MHz": 4.41}, "O1": {"Vzz_1e21_V_per_m2": 8.94, "asymmetry": 0.03, "isotope": "17O", "quadrupole_coupling_size_MHz": 5.53, "highest_NQR_line_MHz": 1.66}, "O2": {"Vzz_1e21_V_per_m2": 9.41, "asymmetry": 0.1, "isotope": "17O", "quadrupole_coupling_size_MHz": 5.83, "highest_NQR_line_MHz": 1.74}, "O3": {"Vzz_1e21_V_per_m2": 7.39, "asymmetry": 0.03, "isotope": "17O", "quadrupole_coupling_size_MHz": 4.57, "highest_NQR_line_MHz": 1.37}}}, "structure": {"cell": {"a": 11.53, "b": 6.533, "c": 5.291}, "sites": [["Na", "4a", 0, 0, 0], ["Gd", "4c", 0.2218, 0.25, 0.4998], ["Ge", "4c", 0.4047, 0.25, 0.0596], ["O", "4c", 0.0452, 0.25, 0.3179], ["O", "4c", 0.3922, 0.25, 0.7337], ["O", "8d", 0.1707, 0.5442, 0.7099]], "relaxed_in": "r²SCAN", "starting_structure": "a calculated one from the Materials Project"}, "ground_state": {"method": "r²SCAN", "program": "dft", "energy_above_hull_meV_per_atom": 0, "magnetic_order": "antiferromagnetic", "kind_of_order_is_decided_in_this_method": false}, "notes_on_the_results": {"notes": ["Where the asymmetry is near 1, Vzz's sign and axis say little.", "The remaining notes are on the crystal's structure and ground state.", "The magnetic order is undecided, since the lowest states are too close to rank with confidence.", "The gap depends on the order: in r²SCAN and on the same k-points, another state, with a net moment of 3.5 μB per formula unit, has a gap that is 0.08 eV narrower."]}, "run_times": {"this_property": ["r²SCAN single point with electric field gradients (28 atoms, 108 k-points, spin-polarised): 70 s on 16 vCPUs (AMD EPYC)."]}}